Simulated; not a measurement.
{"formula": "MnCr2Se6", "space_group": "C2/m", "property": "phonon spectrum", "method": {"name": "harmonic phonons by finite displacements in r²SCAN+rVV10", "program": "The DFT code for the forces and phonopy 4.13 for the interpolation, with our own scripts for the force constants and sums", "known_error": "In our tests on crystals that r²SCAN makes magnetic metals, the highest optical frequency at Γ, without any longitudinal shift, was typically 4% from the measured one and at worst 19% (12 crystals), but it gave a stable ferromagnet (hcp Co) a large imaginary mode in two programs."}, "notes": ["The force constants are from frozen waves at 6 distinct wavevectors, on a superlattice that is at least 7 Å across. The softest waves were calculated again with more k-points.", "The electrons are smeared by 0.15 eV, which weakens any anomaly that comes from the Fermi surface.", "The sums over the modes are given whether or not the crystal survives to each temperature, and leave out anharmonicity, thermal expansion, the electrons' part and the spins' part.", "The k-points can move a metal's low modes far: in our tests a denser mesh raised one by half in one metal, and made a large imaginary one real in another.", "An instability that the Fermi surface causes between the calculated wavevectors could be missed, as could a weak one to a uniform strain.", "The Debye temperature is that of a Debye spectrum with the same mean frequency, and can lie far from the usual one, which rests on the sound waves.", "The dispersion's lines are in the reciprocal axes of the conventional cell, and run from Γ up to the wave that doubles the primitive cell. A point with * is interpolated, which is least sure for the lowest branches, and can make a real mode imaginary. On a superlattice under 10 Å across, a low mode with * can be off by half or more, as one was in our test of HfVGe.", "Wavevectors q are in the reciprocal axes of the conventional cell.", "The remaining notes are on the crystal's structure and ground state.", "Without a U, r²SCAN+rVV10 can turn an insulating sulfide or selenide with moments into a metal, as r²SCAN did GaV₄S₈ in our tests, though most such metals had no gap in HSE06 either.", "r²SCAN+rVV10 can give a metal moments that are too large, or that the real one lacks, and can choose the wrong order."], "caution": "Some of these results are doubtful; see the notes after them.", "values": {"has_imaginary_modes": false, "highest_frequency_cm-1": 282, "optical_frequencies_at_gamma_cm-1": [66, 71, 76, 83, 86, 110, 142, 146, 147, 148, 162, 170, 175, 180, 193, 217, 220, 220, 226, 233, 243, 260, 265, 281], "frequencies_at_zone_boundary_cm-1": {"q = (1, 0, 1/2)": [30, 31, 58, 79, 85, 85, 89, 106, 124, 142, 143, 148, 149, 162, 167, 168, 169, 176, 213, 215, 218, 225, 226, 243, 256, 265, 282], "q = (0, 0, 1/2)": [34, 37, 42, 44, 68, 76, 88, 94, 136, 145, 147, 147, 149, 157, 160, 172, 181, 182, 218, 222, 223, 226, 236, 237, 260, 264, 280], "q = (1, 0, 0)": [43, 50, 50, 56, 68, 74, 102, 107, 122, 146, 146, 148, 149, 156, 157, 166, 173, 176, 212, 214, 226, 226, 237, 237, 264, 266, 279], "q = (1/2, 1/2, 0)": [66, 68, 85, 87, 94, 108, 112, 117, 136, 142, 150, 153, 157, 161, 166, 166, 174, 182, 215, 216, 220, 231, 235, 241, 258, 264, 272], "q = (1/2, 1/2, 1/2)": [73, 74, 92, 97, 99, 110, 114, 120, 131, 145, 150, 153, 155, 158, 162, 168, 175, 175, 212, 217, 219, 230, 234, 242, 256, 262, 272]}, "dispersion_cm-1": {"(ζ, 0, 0)": {"ζ = 0": [0, 0, 0, 66, 71, 76, 83, 86, 110, 142, 146, 147, 148, 162, 170, 175, 180, 193, 217, 220, 220, 226, 233, 243, 260, 265, 281], "ζ = 1/2*": [24, 30, 41, 63, 65, 78, 93, 96, 115, 145, 146, 147, 148, 160, 167, 169, 176, 186, 215, 217, 225, 226, 230, 246, 259, 266, 280], "ζ = 1": [43, 50, 50, 56, 68, 74, 102, 107, 122, 146, 146, 148, 149, 156, 157, 166, 173, 176, 212, 214, 226, 226, 237, 237, 264, 266, 279]}, "(0, ζ, 0)": {"ζ = 0": [0, 0, 0, 66, 71, 76, 83, 86, 110, 142, 146, 147, 148, 162, 170, 175, 180, 193, 217, 220, 220, 226, 233, 243, 260, 265, 281], "ζ = 1/2*": [67, 71, 84, 89, 94, 105, 110, 120, 130, 143, 148, 155, 157, 164, 165, 166, 177, 180, 216, 216, 221, 226, 237, 244, 255, 265, 272], "ζ = 1": [43, 50, 50, 56, 68, 74, 102, 107, 122, 146, 146, 148, 149, 156, 157, 166, 173, 176, 212, 214, 226, 226, 237, 237, 264, 266, 279]}, "(0, 0, ζ)": {"ζ = 0": [0, 0, 0, 66, 71, 76, 83, 86, 110, 142, 146, 147, 148, 162, 170, 175, 180, 193, 217, 220, 220, 226, 233, 243, 260, 265, 281], "ζ = 1/4*": [17, 22, 40, 55, 61, 79, 90, 91, 120, 145, 146, 146, 148, 158, 168, 174, 180, 188, 218, 221, 224, 226, 229, 245, 258, 265, 280], "ζ = 1/2": [34, 37, 42, 44, 68, 76, 88, 94, 136, 145, 147, 147, 149, 157, 160, 172, 181, 182, 218, 222, 223, 226, 236, 237, 260, 264, 280]}}, "density_of_states": {"bin_width_cm-1": 20, "percent_of_modes": [0, 1, 3, 7, 10, 8, 3, 19, 14, 1, 6, 11, 10, 6, 0]}, "mean_frequency_cm-1": 162, "mean_frequency_by_element_cm-1": {"Mn": 209, "Cr": 191, "Se": 145}, "debye_temperature_of_the_mean_frequency_K": 311, "widest_gap_cm-1": 19, "branch_groups": [{"branches": 18, "range_cm-1": [0, 193], "kinetic_energy_percent": {"Se": 85, "Cr": 11}}, {"branches": 9, "range_cm-1": [212, 282], "kinetic_energy_percent": {"Cr": 46, "Se": 30, "Mn": 25}}], "zero_point_energy_meV_per_atom": 30.1, "vibrational_free_energy_meV_per_atom": {"50 K": 30, "100 K": 26, "200 K": 6, "298 K": -24, "600 K": -161, "1000 K": -402}, "vibrational_entropy_J_per_K_mol_atoms": {"50 K": 3.6, "100 K": 11.7, "200 K": 25.2, "298 K": 34.3, "600 K": 51.2, "1000 K": 63.8}, "isochoric_heat_capacity_J_per_K_mol_atoms": {"50 K": 7.3, "100 K": 16.1, "200 K": 22.0, "298 K": 23.5, "600 K": 24.6, "1000 K": 24.8}, "isochoric_specific_heat_at_298_K_J_per_g_K": 0.335, "mean_on_site_force_constant_N_per_m": {"Mn": 157, "Cr": 127, "Se": 111}, "rms_displacement_along_one_axis_at_298_K_Å": {"Mn": 0.093, "Cr": 0.102, "Se": 0.096}, "rms_displacement_along_one_axis_at_0_K_Å": {"Mn": 0.044, "Cr": 0.047, "Se": 0.042}, "rms_displacement_by_axis_at_298_K_Å": {"Mn": {"a": 0.096, "b": 0.086, "c": 0.099}, "Cr": {"a": 0.097, "b": 0.102, "c": 0.105}, "Se": {"a": 0.097, "b": 0.091, "c": 0.101}}}, "structure": {"cell": {"a": 12.906, "b": 3.535, "c": 8.343, "beta": 104.61}, "sites": [["Mn", "2a", 0, 0, 0], ["Cr", "4i", 0.3315, 0, 0.6628], ["Se", "4i", 0.0285, 0, 0.3052], ["Se", "4i", 0.3072, 0, 0.3591], ["Se", "4i", 0.3628, 0, 0.9713]], "relaxed_in": "r²SCAN+rVV10", "starting_structure": "a calculated one from the Alexandria database"}, "ground_state": {"method": "r²SCAN+rVV10", "program": "dft", "energy_above_hull_meV_per_atom": 17, "magnetic_order": "ferromagnetic"}, "notes_on_the_results": {"notes": ["The zone's boundary is listed only where a wave doubles the cell. The softest mode there has 75% of its kinetic energy on Se and 16% on Cr.", "The displacements are rough, since they rest on long waves that slide layers, chains or molecules past one another.", "The forces are those of its calculated ferromagnetic order at 0 K."]}, "run_times": {"this_property": ["r²SCAN+rVV10 single point, 92 runs (spin-polarised): from 17 s (9 atoms, 384 k-points) to 3.9 min (18 atoms, 384 k-points) on 16 vCPUs (AMD EPYC), summing to 2.7 h.", "phonopy, phonon spectrum and thermal properties from given force constants (9 atoms): 2 s on 4 vCPUs (Intel Xeon).", "phonopy, phonon density of states from given force constants (9 atoms): 2 s on 4 vCPUs (Intel Xeon).", "phonopy, phonon dispersion from given force constants (9 atoms): 2 s on 4 vCPUs (Intel Xeon).", "Together these used 43 vCPU-hours."]}}